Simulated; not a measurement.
{"formula": "Tl2CdSiS4", "space_group": "I-42m", "property": "refractive index and optical absorption", "method": {"name": "r²SCAN+rVV10 by independent particles, moved to HSE06's gap, without excitons, local fields, phonons or spin–orbit coupling", "program": "dft", "known_error": "In our tests on 54 crystals with direct gaps over 1.2 eV, it missed the refractive index measured below the gap by 3% on average, while Abbe numbers were about a quarter too high, and absorption near the edge was often only half the measured."}, "notes": ["If p, d or f levels of Tl form a band edge, spin–orbit coupling mixes them, which can brighten a weak or forbidden transition, though not one that parity forbids.", "The onsets share the error of HSE06's gap. In our tests on 56 compounds of Tl, Pb or Bi, HSE06 without spin–orbit coupling missed the measured gap by 0.5 eV on average, and was usually too wide.", "Coordinates of k are in the reciprocal axes of the conventional cell.", "The remaining notes are on the crystal's structure and ground state.", "The gap in r²SCAN+rVV10 is typically 20 to 30% too narrow, by our tests.", "With spin–orbit coupling a gap in r²SCAN+rVV10 is usually too narrow, so it needn't be nearer the real one than the gap without."], "caution": "Some of these results are doubtful; see the notes after them.", "structure": {"cell": {"a": 7.723, "c": 6.455}, "sites": [["Tl", "4c", 0, 0.5, 0], ["Cd", "2a", 0, 0, 0], ["Si", "2b", 0, 0, 0.5], ["S", "8i", 0.1563, 0.1563, 0.2975]], "relaxed_in": "r²SCAN+rVV10", "starting_structure": "a calculated one, made by putting other elements into a structure from the Materials Project or the Crystallography Open Database and relaxing it with the learned potential PET-OMat"}, "values": {"refractive_index_at_long_wavelengths": 2.64, "electronic_permittivity": 6.98, "refractive_index_at_589_nm": 2.91, "refractive_index_at_589_nm_by_polarisation": {"across c": 2.84, "along c": 3.03}, "birefringence_at_long_wavelengths": 0.156, "birefringence_at_589_nm": 0.19, "abbe_number": null, "onset_of_direct_absorption_at_1_per_μm_eV": 2.47, "onset_above_band_gap_eV": 0.87, "onset_of_direct_absorption_at_10_per_μm_eV": 2.79, "direct_absorption_at_589_nm_per_μm": 0.049, "efficiency_of_an_ideal_solar_cell_0.5_μm_thick_by_direct_absorption_percent": 8.8}, "ground_state": {"method": "r²SCAN+rVV10", "program": "dft", "energy_above_hull_meV_per_atom": 14, "magnetic_order": "none"}, "notes_on_the_results": {"notes": ["Every transition is moved up by 0.28 eV, which makes the least direct gap 1.64 eV, as in HSE06. The band gap in HSE06 is 1.61 eV, and without phonons nothing is absorbed between the two.", "The transition across r²SCAN+rVV10's least direct gap, at the zone-boundary point k = (1, 0, 0), is forbidden or nearly so: its Kane energy 2|p|²/m is under 0.01 eV. The first transition at that point whose mean Kane energy is 1 eV or more lies 0.84 eV higher.", "Direct absorption that is under 1 per μm, but can still matter in a thick piece, begins at the least direct gap of 1.64 eV.", "The polarisations' onsets lie close together: their spread, from where one reaches 1 per μm to where all do, is 0.07 eV.", "Up to 9 eV, the mean ε₂, smoothed by 0.1 eV, has peaks of 8.1 at 4.1 eV and 11 at 5.7 eV.", "Light of 589 nm lies above the direct gap, so the index there is the real part of a complex one, which we haven't tested and which can change fast with the wavelength. The mean index rises by 0.3925 from 656 to 486 nm, for an Abbe number of 4.9, which doesn't count, since the crystal absorbs at or near those wavelengths.", "Sunlight (AM1.5G) offers 25.2 mA/cm² above the band gap of 1.61 eV, of which a film 500 nm thick on a mirror, with no reflection at its front, absorbs 7.5. With only the radiative loss of a perfect absorber with that gap, a film's efficiency would be 8.8%.", "Spin–orbit coupling, which is left out, narrows the least direct gap by 0.23 eV, and may move the onsets by as much. The absorption at 589 nm could then be much stronger."]}, "run_times": {"this_property": ["HSE06 single point with band energies (8 atoms, 5×5×5 k-mesh, bands at 3 k-points): 27 s on 16 vCPUs (AMD EPYC).", "r²SCAN+rVV10 single point with independent-particle optics (8 atoms, 5×5×5 k-mesh, 73 bands, k·p interpolation between the k-points): 19 s on 4 vCPUs (AMD EPYC).", "r²SCAN+rVV10 single point with independent-particle optics (8 atoms, 5×5×5 k-mesh, 1 k-point for the optics, 13 empty bands): 12 s on 4 vCPUs (AMD EPYC).", "Together these used 9.3 vCPU-minutes."]}}